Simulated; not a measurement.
{"formula": "C3H3NO2S2", "space_group": "P2_1/c", "property": "effective masses", "method": {"name": "r²SCAN+rVV10 without spin–orbit coupling or phonons, as the bare bands' conductivity masses, averaged over each edge's carriers at 300 K", "program": "The DFT code and BoltzTraP2 26.3.1"}, "notes": ["A carrier's mass is the harmonic mean over directions.", "The distance to the next band is the least at one k-point, among the states within 0.1 eV of the edge.", "Values are capped at 50 mₑ. A heavier mass is only rough, and the interpolation's noise can make it far too light.", "Coordinates of k are in the reciprocal axes of the conventional cell.", "The remaining notes are on the crystal's structure and ground state.", "In a crystal of molecules, the gap in r²SCAN+rVV10 was typically 35 to 45% narrower than by G₀W₀ in our tests."], "values": {"electron_mass_mₑ": 8.2, "electron_masses_by_direction_mₑ": {"at 15° from the normal to the ab plane": 3.9, "at 15° from a": 15, "along b": 24}, "electron_density_of_states_mass_mₑ": 13, "effective_density_of_conduction_states_at_300_K_per_cm3": 1.2e+21, "conduction_bottom_at": "zone-boundary point k = (0.5, 0, 0)", "distance_to_the_next_conduction_band_eV": 0.0, "hole_mass_mₑ": 3.4, "hole_masses_by_direction_mₑ": {"at 25° from a": 1.7, "at 12° from [101]": 3.5, "along b": "over 50"}, "hole_density_of_states_mass_mₑ": 5.9, "effective_density_of_valence_states_at_300_K_per_cm3": 3.6e+20, "valence_top_at": "near k = (0, 0, 0.43)", "distance_to_the_next_valence_band_eV": 0.0}, "structure": {"cell": {"a": 3.782, "b": 17.906, "c": 7.887, "beta": 104.71}, "sites": [["C", "4e", -0.0062, 0.1099, 0.3519], ["C", "4e", 0.069, 0.5749, 0.3068], ["C", "4e", 0.118, 0.1703, 0.624], ["H", "4e", 0.0435, 0.6647, 0.7805], ["H", "4e", 0.0398, 0.021, 0.1704], ["H", "4e", 0.3505, 0.2072, 0.6725], ["O", "4e", 0.3292, 0.5798, 0.599], ["O", "4e", 0.4192, 0.6729, 0.4354], ["N", "4e", 0.2802, 0.6106, 0.4526], ["S", "4e", 0.1494, 0.6959, 0.0959], ["S", "4e", 0.2455, 0.0798, 0.5544]], "relaxed_in": "r²SCAN+rVV10", "starting_structure": "a measured one from the Crystallography Open Database"}, "ground_state": {"method": "r²SCAN+rVV10", "program": "dft", "energy_above_hull_meV_per_atom": 550, "magnetic_order": "none"}, "notes_on_the_results": {"notes": ["Holes, whose edge lies at a point near k = (0, 0, 0.43): 1.74 mₑ at 25° from a, 3.49 at 12° from [101] and 100 along b, with a harmonic mean of 3.45. Their density-of-states mass, with all bands and valleys, is 5.87 mₑ. At the edge's own wavevector, the next band lies 0.01 eV lower. Among the states within 0.1 eV of the edge, that vertical distance falls to zero.", "The remaining notes are on the crystal's structure and ground state.", "Its volume ends 7% smaller than in the measured structure from which it began. The calculation leaves out thermal and zero-point expansion."], "on_the_method": {"known_error": "We have no test on crystals of molecules or on bands as narrow as its electrons' and holes', whose masses depend strongly on the functional, and whose real carriers often hop as small polarons."}}, "run_times": {"this_property": ["r²SCAN+rVV10 single point with band energies, 6 runs (44 atoms, 20 k-points): from 9 s (bands at 2 k-points) to 50 s (bands at 320 k-points) on 16 vCPUs (AMD EPYC), summing to 2.6 min.", "BoltzTraP2, band interpolation and Boltzmann transport (44 atoms, 8 bands, 412 irreducible k-points): 5 s on 4 vCPUs (AMD EPYC).", "Together these used 42 vCPU-minutes."]}}